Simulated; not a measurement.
{"material": "amorphous SiO₂/largely crystalline HfO₂ with an oxide layer of 75% Be and 25% Ti", "family": "dipole layers between amorphous silica and largely crystalline hafnia", "design": {"dopant": "Ti", "codopant": "Be", "share": 75}, "added_cations_1e14_per_cm2": {"Be": 5.44, "Ti": 1.81}, "method": "Learned potentials made this structure. NEP89 quenched the two films, and PET-MAD relaxed them, and then, with every mass set to 25 u, melted the middle of the stack at 5000 K, held it at 3200 K for 4.5 ps, cooled it to 1400 K in 9 ps and then to 100 K, and relaxed it. r²SCAN at 500 eV (PAW, Γ point, dipole correction) then relaxed it for up to 12 steps, towards 0.12 eV/Å. Atoms tagged 0 stayed where the potentials put them, and those tagged 2 moved as one body. The undoped stacks' and crystalline oxides' values were calculated beforehand in the DFT code, with the same PAW files. A threshold shift is the vacuum step of a blank, which is the same stack with a layer of HfO₂, less this stack's.", "check_against_measurements": "This method missed its check: for six elements, differences between mean shifts were 0.32 V off, where 0.25 was allowed and predicting no change gives 0.44. That supports a large change's direction, and not its size. The other quantities are unchecked. No measured shift was compared for Be. Measured with Ti alone, in other stacks: about +0.25 V for 1 nm of its oxide (Maeng et al., Applied Physics Letters 96, 082905, 2010).", "limits": "There is no silicon channel, gate metal or fixed charge, and the layer was put at the interface by hand. The potentials have no explicit long-range electrostatics. PET-MAD's energies favour large dipoles more than r²SCAN's do, so it probably exaggerates differences between layers. The slab's free faces can set its gap. The melt's height is fixed by an assumed volume for each oxide, which the added thickness mostly repeats.", "note": "This is one small glass. Its step scatters from glass to glass by 0.6 to 1.2 V, depending on the layer, so only the mean of many is a prediction. A state's shares are as the DFT code divides it among the atoms, and another division would give other shares.", "zero_of_the_shifts": "The blank only adds HfO₂ to HfO₂, which should shift nothing, yet its vacuum step lies 0.26 ± 0.05 V from that of the stack with no layer, for an unknown cause. So the zero of these shifts is unsure by about that much, and those from the blank were mostly more negative than the measured ones.", "threshold_shift_of_all_cells_V": {"mean": 0.125, "standard_error": 0.074, "cells": 128, "mean_from_the_stack_with_no_layer": 0.389}, "r2SCAN": {"vacuum_step_hafnia_less_silica_eV": -0.734, "slab_gap_eV": 3.057, "highest_filled_state_shares": {"O": 0.95, "Si": 0.02, "Hf": 0.01, "Be": 0.02, "Ti": 0.0}, "lowest_empty_state_shares": {"O": 0.2, "Si": 0.01, "Hf": 0.01, "Be": 0.02, "Ti": 0.75}, "threshold_shift_V": -0.855, "largest_force_left_eV_per_angstrom": 0.071, "dopants": {"Be": {"effective_coordination_number": 3.01, "oxygen_bond_angstrom": 1.556, "share_of_its_oxygens_on_Si": 0.44, "share_of_its_oxygens_on_Hf": 0.5}, "Ti": {"effective_coordination_number": 3.58, "oxygen_bond_angstrom": 1.796, "share_of_its_oxygens_on_Si": 0.62, "share_of_its_oxygens_on_Hf": 0.12}}, "Si_O_Si_bridges": 42, "oxygens_on_one_Si": 13, "O_O_bonds": 0}, "structure_from_the_learned_potentials": {"cell_angstrom": [10.5, 10.5, 28.0], "elements": "O Si O O Si O O O O O O O Si Si O O Si Si O O Si O O O O O O Si Si O Si Si O Si Si Si O Si O O O Si Si O O O O O Si Si O O Si Si O O O O O O Si O O O O Si O O O O Si O O O O Hf O O Hf O O O O O O O Hf O O O O O O Hf O O O O Hf O O O Hf Hf O O Hf Hf O O O O O O O O Hf O Hf O Hf Hf O Hf O Hf O Hf O Hf Hf O Hf O O Hf O Hf Hf O O Hf O Hf O O O O O O Be Be Be Be O O O O Ti Be Ti Be", "tags": "111010100010011100000100100111111011000101011111000100100001010010110010122222112211112221212122112212111122211111121222122221212111212122211211111111111111111111", "positions_angstrom": [[4.268, 5.902, 10.197], [3.905, 2.678, 15.112], [9.604, 4.442, 14.347], [10.174, 3.996, 5.26], [7.658, 1.911, 11.596], [6.128, 1.006, 5.738], [5.357, 1.228, 10.03], [4.032, 7.667, 8.361], [0.287, 7.834, 7.576], [8.171, 8.088, 7.925], [7.619, 0.522, 12.379], [9.475, 1.37, 5.651], [5.433, 10.312, 6.632], [3.446, 4.633, 9.606], [9.793, 8.54, 9.929], [2.88, 9.756, 13.273], [9.619, 8.668, 8.326], [2.504, 10.096, 6.894], [2.319, 4.42, 5.638], [2.261, 8.677, 6.092], [0.765, 8.012, 6.032], [7.093, 7.05, 10.022], [1.303, 0.606, 6.521], [10.314, 9.224, 5.421], [9.519, 7.169, 14.548], [5.412, 8.695, 6.315], [7.575, 3.194, 5.562], [4.406, 7.021, 11.385], [7.983, 9.689, 13.231], [4.085, 3.405, 10.453], [7.366, 6.953, 11.619], [9.087, 4.437, 12.776], [10.073, 3.975, 9.798], [4.936, 7.294, 7.057], [4.773, 2.172, 11.17], [0.791, 3.995, 10.836], [6.409, 2.52, 7.864], [6.594, 1.3, 8.926], [6.242, 6.45, 7.504], [1.945, 4.876, 10.119], [8.523, 5.543, 8.484], [0.63, 8.665, 10.826], [10.264, 0.127, 6.305], [7.8, 1.597, 9.979], [0.186, 4.571, 12.185], [4.087, 1.024, 14.855], [5.824, 6.786, 12.128], [9.502, 9.65, 13.711], [9.132, 2.937, 5.968], [0.816, 5.0, 5.892], [6.099, 10.469, 8.115], [1.819, 7.905, 10.026], [6.217, 2.586, 6.239], [9.75, 4.507, 8.358], [6.937, 9.598, 14.47], [9.269, 3.171, 7.573], [0.504, 5.069, 7.49], [4.152, 6.164, 6.181], [0.719, 6.55, 5.328], [4.182, 8.521, 10.672], [3.755, 4.588, 6.411], [3.304, 6.913, 12.583], [2.544, 9.824, 8.486], [3.454, 4.271, 7.975], [0.984, 10.21, 11.043], [7.463, 6.754, 8.497], [6.128, 2.634, 12.081], [8.74, 2.963, 12.056], [3.888, 0.28, 6.491], [4.923, 3.544, 5.913], [3.159, 8.559, 9.374], [9.679, 10.195, 7.768], [9.944, 9.499, 17.069], [2.75, 2.419, 20.72], [0.025, 2.41, 20.915], [4.155, 7.66, 21.21], [2.783, 0.662, 22.671], [8.034, 0.662, 22.671], [0.385, 0.815, 16.927], [0.91, 1.504, 13.422], [0.018, 5.907, 20.919], [8.028, 4.161, 22.686], [6.373, 6.709, 14.975], [9.068, 2.166, 17.064], [6.16, 2.818, 18.148], [7.388, 4.479, 13.602], [9.402, 4.157, 21.21], [2.779, 4.159, 22.681], [0.344, 0.655, 22.73], [0.539, 7.982, 12.33], [2.742, 5.904, 20.723], [9.09, 4.077, 18.948], [7.992, 5.905, 20.725], [8.192, 5.855, 18.428], [8.001, 2.421, 20.725], [0.025, 9.405, 20.911], [6.247, 5.686, 18.624], [4.128, 7.722, 19.1], [1.492, 2.41, 22.302], [8.031, 7.658, 22.676], [1.635, 4.388, 18.044], [5.59, 7.665, 22.74], [6.422, 8.344, 15.883], [10.489, 7.636, 16.367], [6.764, 0.15, 18.329], [0.963, 2.001, 18.375], [4.155, 4.161, 21.21], [6.743, 2.413, 22.307], [5.271, 9.41, 20.918], [4.276, 6.103, 17.21], [9.227, 0.498, 19.096], [8.49, 5.843, 11.964], [9.158, 7.545, 19.115], [3.972, 4.194, 19.072], [1.385, 7.206, 17.725], [0.34, 7.658, 22.735], [8.188, 5.694, 15.096], [5.594, 0.661, 22.733], [9.406, 7.656, 21.207], [5.588, 4.161, 22.739], [8.34, 9.261, 18.458], [4.16, 0.663, 21.206], [2.779, 7.658, 22.677], [6.738, 5.91, 22.31], [5.276, 2.414, 20.917], [7.846, 2.03, 18.613], [5.268, 5.913, 20.924], [4.922, 9.639, 18.483], [2.749, 9.408, 20.722], [2.718, 6.055, 18.508], [10.413, 3.771, 17.217], [1.512, 7.876, 14.991], [1.491, 9.405, 22.302], [4.622, 9.465, 16.514], [8.001, 9.408, 20.723], [2.882, 2.545, 18.566], [0.337, 4.157, 22.736], [9.412, 0.657, 21.205], [6.741, 9.41, 22.304], [3.973, 0.819, 19.032], [3.796, 2.91, 16.733], [1.487, 5.905, 22.306], [7.418, 4.753, 16.694], [5.466, 4.351, 17.2], [6.337, 8.188, 18.094], [1.416, 2.497, 10.931], [7.879, 8.367, 12.247], [0.688, 2.54, 15.812], [9.763, 5.676, 16.829], [2.698, 3.235, 14.264], [9.892, 8.187, 13.475], [5.31, 6.893, 18.316], [3.795, 0.448, 13.455], [3.534, 10.472, 15.963], [3.764, 1.354, 12.16], [5.314, 3.451, 14.829], [8.219, 7.726, 16.729], [2.186, 0.2, 16.584], [1.714, 1.09, 11.976], [6.211, 3.604, 13.583], [2.18, 8.097, 13.384], [1.295, 2.642, 14.408]]}, "structure_after_r2SCAN": {"cell_angstrom": [10.5, 10.5, 28.0], "elements": "O Si O O Si O O O O O O O Si Si O O Si Si O O Si O O O O O O Si Si O Si Si O Si Si Si O Si O O O Si Si O O O O O Si Si O O Si Si O O O O O O Si O O O O Si O O O O Si O O O O Hf O O Hf O O O O O O O Hf O O O O O O Hf O O O O Hf O O O Hf Hf O O Hf Hf O O O O O O O O Hf O Hf O Hf Hf O Hf O Hf O Hf O Hf Hf O Hf O O Hf O Hf Hf O O Hf O Hf O O O O O O Be Be Be Be O O O O Ti Be Ti Be", "tags": "111010100010011100000100100111111011000101011111000100100001010010110010122222112211112221212122112212111122211111121222122221212111212122211211111111111111111111", "positions_angstrom": [[4.277, 5.906, 10.179], [3.865, 2.639, 15.025], [9.572, 4.401, 14.345], [10.174, 3.996, 5.26], [7.65, 1.879, 11.587], [6.128, 1.006, 5.738], [5.337, 1.242, 9.996], [4.032, 7.667, 8.361], [0.287, 7.834, 7.576], [8.171, 8.088, 7.925], [7.591, 0.488, 12.354], [9.475, 1.37, 5.651], [5.433, 10.312, 6.632], [3.443, 4.639, 9.605], [9.79, 8.522, 9.926], [2.879, 9.72, 13.237], [9.619, 8.668, 8.326], [2.504, 10.096, 6.894], [2.319, 4.42, 5.638], [2.261, 8.677, 6.092], [0.765, 8.012, 6.032], [7.095, 7.048, 10.017], [1.303, 0.606, 6.521], [10.314, 9.224, 5.421], [9.52, 7.127, 14.486], [5.412, 8.695, 6.315], [7.575, 3.194, 5.562], [4.406, 7.014, 11.376], [7.967, 9.664, 13.216], [4.084, 3.419, 10.464], [7.373, 6.933, 11.609], [9.065, 4.397, 12.766], [10.077, 3.992, 9.801], [4.936, 7.294, 7.057], [4.763, 2.17, 11.149], [0.797, 3.984, 10.834], [6.409, 2.52, 7.864], [6.594, 1.3, 8.926], [6.242, 6.45, 7.504], [1.95, 4.884, 10.139], [8.523, 5.543, 8.484], [0.639, 8.64, 10.803], [10.264, 0.127, 6.305], [7.798, 1.569, 9.973], [0.183, 4.508, 12.201], [4.064, 0.99, 14.789], [5.827, 6.785, 12.109], [9.48, 9.638, 13.709], [9.132, 2.937, 5.968], [0.816, 5.0, 5.892], [6.099, 10.469, 8.115], [1.818, 7.866, 10.001], [6.217, 2.586, 6.239], [9.75, 4.507, 8.358], [6.891, 9.556, 14.422], [9.269, 3.171, 7.573], [0.504, 5.069, 7.49], [4.152, 6.164, 6.181], [0.719, 6.55, 5.328], [4.166, 8.519, 10.675], [3.755, 4.588, 6.411], [3.305, 6.873, 12.571], [2.544, 9.824, 8.486], [3.454, 4.271, 7.975], [1.019, 10.183, 10.968], [7.463, 6.754, 8.497], [6.122, 2.608, 12.057], [8.738, 2.924, 12.038], [3.888, 0.28, 6.491], [4.923, 3.544, 5.913], [3.151, 8.551, 9.369], [9.679, 10.195, 7.768], [9.894, 9.423, 16.995], [2.681, 2.318, 20.618], [-0.044, 2.31, 20.813], [4.086, 7.56, 21.108], [2.714, 0.561, 22.569], [7.965, 0.562, 22.569], [0.316, 0.754, 16.852], [0.876, 1.447, 13.341], [-0.051, 5.806, 20.817], [7.959, 4.061, 22.584], [6.316, 6.653, 14.882], [9.013, 2.069, 16.964], [6.111, 2.723, 18.034], [7.376, 4.452, 13.545], [9.332, 4.057, 21.108], [2.71, 4.058, 22.579], [0.275, 0.555, 22.628], [0.539, 7.986, 12.314], [2.673, 5.804, 20.621], [9.026, 3.974, 18.849], [7.923, 5.804, 20.623], [8.119, 5.759, 18.365], [7.932, 2.32, 20.623], [-0.044, 9.305, 20.809], [6.175, 5.601, 18.532], [4.066, 7.609, 19.002], [1.423, 2.309, 22.2], [7.962, 7.558, 22.574], [1.577, 4.3, 17.918], [5.521, 7.564, 22.638], [6.343, 8.275, 15.803], [10.454, 7.573, 16.327], [6.7, 0.054, 18.243], [0.881, 1.939, 18.295], [4.085, 4.061, 21.108], [6.674, 2.312, 22.205], [5.202, 9.309, 20.816], [4.215, 6.007, 17.102], [9.168, 0.405, 19.0], [8.498, 5.813, 11.937], [9.085, 7.46, 19.011], [3.911, 4.086, 18.97], [1.345, 7.124, 17.67], [0.271, 7.558, 22.633], [8.151, 5.684, 15.056], [5.525, 0.561, 22.631], [9.337, 7.556, 21.105], [5.518, 4.061, 22.637], [8.275, 9.18, 18.36], [4.091, 0.563, 21.104], [2.71, 7.557, 22.576], [6.669, 5.81, 22.208], [5.207, 2.313, 20.815], [7.789, 1.938, 18.512], [5.199, 5.812, 20.822], [4.842, 9.539, 18.395], [2.68, 9.308, 20.62], [2.67, 5.944, 18.414], [10.342, 3.706, 17.096], [1.488, 7.866, 14.963], [1.422, 9.305, 22.2], [4.545, 9.403, 16.423], [7.932, 9.308, 20.621], [2.81, 2.44, 18.457], [0.268, 4.056, 22.634], [9.342, 0.557, 21.103], [6.672, 9.309, 22.202], [3.915, 0.726, 18.932], [3.739, 2.865, 16.638], [1.418, 5.805, 22.204], [7.377, 4.684, 16.614], [5.416, 4.267, 17.107], [6.256, 8.092, 17.986], [1.424, 2.485, 10.867], [7.896, 8.343, 12.229], [0.641, 2.472, 15.717], [9.704, 5.634, 16.777], [2.659, 3.183, 14.164], [9.887, 8.182, 13.454], [5.234, 6.797, 18.194], [3.794, 0.409, 13.393], [3.49, 10.444, 15.887], [3.758, 1.328, 12.116], [5.273, 3.419, 14.75], [8.148, 7.66, 16.612], [2.154, 0.203, 16.525], [1.716, 1.073, 11.908], [6.194, 3.585, 13.532], [2.183, 8.069, 13.37], [1.257, 2.59, 14.323]]}, "run_times": ["melt and quench of 2 cells with the learned potential PET-MAD, 64 runs (162 atoms): 3,351 to 7,059 s each on 4 vCPUs (AMD EPYC).", "r²SCAN relaxation, 128 runs (162 atoms): 124 to 1,234 s each on 16 vCPUs (AMD EPYC, Intel Xeon).", "HSE06 single point, 4 runs (162 atoms): 381 to 1,154 s each on 16 vCPUs (AMD EPYC, Intel Xeon)."]}